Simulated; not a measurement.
{"formula": "NaTi2(AsO4)3", "space_group": "R-3c", "property": "effective masses", "method": {"name": "r²SCAN without spin–orbit coupling or phonons, as the bare bands' conductivity masses, averaged over each edge's carriers at 300 K", "program": "The DFT code and BoltzTraP2 26.3.1"}, "notes": ["A carrier's mass is the harmonic mean over directions.", "The distance to the next band is the least at one k-point, among the states within 0.1 eV of the edge.", "The remaining notes are on the crystal's structure and ground state.", "In a wide-gap oxide of Ti, V, Nb, Ta, Mo or W, the gap in r²SCAN is typically 0 to 15% below the measured edge of absorption, by our tests."], "caution": "Some of these results are doubtful; see the notes after them.", "values": {"electron_mass_mₑ": 4.7, "electron_masses_by_direction_mₑ": {"in the ab plane": 5.7, "along c": 3.5}, "electron_density_of_states_mass_mₑ": 7.1, "effective_density_of_conduction_states_at_300_K_per_cm3": 4.8e+20, "conduction_bottom_at": "Γ", "distance_to_the_next_conduction_band_eV": 0.08, "hole_mass_mₑ": 2.1, "hole_masses_by_direction_mₑ": {"in the ab plane": 1.6, "along c": 6.3}, "hole_density_of_states_mass_mₑ": 2.4, "effective_density_of_valence_states_at_300_K_per_cm3": 9.5e+19, "valence_top_at": "Γ", "distance_to_the_next_valence_band_eV": 0.05}, "structure": {"cell": {"a": 8.889, "c": 22.172}, "sites": [["Na", "6b", 0, 0, 0], ["Ti", "12c", 0, 0, 0.1422], ["As", "18e", 0.2872, 0, 0.25], ["O", "36f", 0.0191, 0.1899, 0.1879], ["O", "36f", 0.0274, 0.1826, 0.9156]], "relaxed_in": "r²SCAN", "starting_structure": "a calculated one from the Materials Project"}, "ground_state": {"method": "r²SCAN", "program": "dft", "energy_above_hull_meV_per_atom": 0, "magnetic_order": "none"}, "notes_on_the_results": {"on_the_method": {"known_error": "We have no test on bands as narrow as its electrons', whose masses depend strongly on the functional, and whose real carriers often hop as small polarons, while in our tests the holes' masses of nine semiconductors were 13% off HSE06's."}}, "run_times": {"this_property": ["r²SCAN single point with band energies, 6 runs (36 atoms, 25 k-points): from 9 s (bands at 10 k-points) to 86 s (bands at 320 k-points) on 16 vCPUs (AMD EPYC), summing to 4.1 min.", "r²SCAN single point with band energies (36 atoms, 25 k-points, bands at 1 k-point): 15 s on 4 vCPUs (AMD EPYC).", "BoltzTraP2, band interpolation and Boltzmann transport (36 atoms, 11 bands, 309 irreducible k-points): 15 s on 4 vCPUs (Intel Xeon).", "Together these used 67 vCPU-minutes."]}}